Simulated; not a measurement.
{"formula": "ZnGeN2", "space_group": "Pna2_1", "property": "piezoelectric response", "method": {"name": "r²SCAN, from the Berry phases and stresses of strained cells, the Born charges and the vibrations at Γ, at 0 K", "program": "dft", "known_error": "In our tests of r²SCAN on three crystals like wurtzite, d₃₃ was 2 to 20% from the measured one, and a soft crystal's coefficients, or those whose electrons' and atoms' parts largely cancel, can be much further off."}, "notes": ["The coefficients are the independent ones of one domain, in Voigt's notation, with x along a and y in the plane of a and b. e is for a held strain, and d for a free crystal.", "The remaining notes are on the crystal's structure and ground state.", "The gap in r²SCAN is typically 20 to 30% too narrow, by our tests."], "structure": {"cell": {"a": 5.447, "b": 6.425, "c": 5.187}, "sites": [["Zn", "4a", 0.0837, 0.1245, 0], ["Ge", "4a", 0.0766, 0.6254, 0.0009], ["N", "4a", 0.0661, 0.61, 0.3596], ["N", "4a", 0.0979, 0.1403, 0.393]], "relaxed_in": "r²SCAN", "starting_structure": "a measured one from the Crystallography Open Database"}, "values": {"largest_longitudinal_e_C_per_m2": 0.66, "largest_longitudinal_d_pC_per_N": 2.4, "largest_shear_d_pC_per_N": 3.7, "size_of_hydrostatic_d_pC_per_N": 0.4, "largest_longitudinal_g_mV_m_per_N": 25.3, "largest_thickness_coupling_k2_percent": 1.2, "largest_shear_thickness_coupling_k2_percent": 1.8, "largest_clamped_film_e31f_C_per_m2": 0.59, "largest_harvesting_figure_GPa": 3.6, "e_C_per_m2": {"e15": -0.3, "e24": -0.27, "e31": -0.41, "e32": -0.42, "e33": 0.66}, "d_pC_per_N": {"d15": -3.6, "d24": -2.9, "d31": -1.3, "d32": -1.5, "d33": 2.4}, "elastic_constants_GPa": {"C11": 334, "C12": 130, "C13": 90.1, "C22": 325, "C23": 97.9, "C33": 382, "C44": 93.8, "C55": 84.4, "C66": 107}}, "ground_state": {"method": "r²SCAN", "program": "dft", "energy_above_hull_meV_per_atom": 0, "magnetic_order": "none"}, "notes_on_the_results": {"notes": ["The longitudinal e is largest in size along c, at +0.66 C/m². Of that, −0.85 comes from the electrons with the atoms held, and +1.51 from the atoms' shifts.", "A plate's most nearly longitudinal thickness vibration has a coupling k² of up to 1.2%, with the plate's normal along c. Along it, the static permittivity with the cell held is 10.5, and the stiffness against stretching is 382 GPa. A shear thickness vibration's k² is up to 1.8%, with the normal along (x, y, z) = (0.00, 0.55, 0.84).", "In a film that its substrate holds in the plane, the transverse coefficient e₃₁,f, which is the charge on its faces for a stretch in the plane, is up to 0.59 C/m² in size, with the film's normal along c. The harvesting figure e₃₁,f²/ε is up to 3.6 GPa, with the normal along c, where the film's relative permittivity is 10.7.", "In size, the largest longitudinal d is 2.4 pC/N, along c. The largest voltage coefficient g of a plate with electrodes on its faces, which is d over the free crystal's permittivity, both along its normal, is 25.3 mV m/N, along c. The largest shear coefficient of any cut is 3.7 pC/N in size, with the field along (x, y, z) = (0.50, 0.00, 0.86), and the shear in a plane that contains the field. The hydrostatic coefficient, which is the polarisation that an equal pressure on all sides gives, is 0.4 pC/N in size. For a field along the polar axis, in whichever sense gives the larger result, the least of the three principal strain coefficients is −1.5 pC/N."]}, "run_times": {"this_property": ["r²SCAN DFPT Γ-point phonons, permittivity and Born charges with their ground state (16 atoms, 96 k-points, 800-point k-mesh for the field's response in a reduced basis): 14 min on 16 vCPUs (AMD EPYC).", "r²SCAN single point with Berry-phase polarisation, 7 runs (16 atoms, 100 k-points): 24 to 44 s each on 4 vCPUs (AMD EPYC), summing to 4.1 min.", "Together these used 3.9 vCPU-hours."]}}